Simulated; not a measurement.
{"material": "amorphous Al₀.₉P₀.₁O₁.₆ on GaN", "family": "amorphous insulators on GaN and silicon carbide", "design": {"channel": "GaN", "host": "Al", "guest": "P", "share": 0.1, "nitrogen": 0}, "what": "one cell of amorphous Al₀.₉P₀.₁O₁.₆", "formula": "Al43O77P5", "method": "Quenched from the melt with the learned potential PET-MAD, which also gave the vibrations, and relaxed with its cell in r²SCAN (our DFT code). The gap with vibrations is from one snapshot, so its difference from the gap at rest is noisy. A gap is at Γ. It passes over one filled level for every 20 anions, and up to as many empty ones that are spread over fewer than ten atoms. Our DFT code is version 0.2.0, and VASP is version 6.6.1, in our patched build r10. PET-MAD gives forces in two ways, as the gradient of its energy and by a quicker direct prediction, which needn't agree with it. This cell was quenched with the gradient, and the glasses in the method's own check against measurements with the direct forces. The optical permittivity is from r²SCAN in VASP.", "check_against_measurements": {"summary": "Barriers for holes were compared with 18 photoemission values from three groups, mostly of simple oxides on GaN. A change of insulator within one group's values was 0.63 eV off, against 1.03 eV for predicting no change, but among the metal oxides alone it was hardly better than predicting no change. Barriers for electrons failed the same check (1.6 eV off, no better than no change), and oxynitrides, the interface's own dipole and the other properties are unchecked.", "properties": {"barrier for holes": {"bar": "missed, with an error in a change of 0.63 eV, where 0.5 was allowed and predicting no change gives 1.03", "least_change_taken_as_resolved": "0.65 eV"}}, "failed": {"barrier for electrons": "an error in a change of 1.63 eV, against a bar of 0.50 and 1.60 for predicting no change"}}, "known_limit": "Against 12 measured cases on GaN and SiC, ten of this method's conduction edges were within about 0.8 eV, as often high as low. MgO's was about 3 eV too low, and that of an oxide of Al and Ti 1.5 eV too high. So a change in the barrier for electrons between insulators was no better than predicting none.", "caveats": ["By our own rule, a cell is partly crystallised if its cations' strongest Bragg peak is over half a perfect crystal's. Glassy ones have 0.15 to 0.4 of it, and some lie between.", "The hybrid's gaps of these glasses can miss those of real films by about 2 eV either way. Silica's is 9.9 eV against a measured 8.9 (Afanas'ev and Stesmans, 2000), and MgO's barriers on GaN are 2.3 eV for holes and 0.1 for electrons, against a measured 1.2 and 2.8 (Supardan and colleagues, 2019)."], "quench_ps": 13.8, "partly_crystallised": false, "density_g_cm3": 2.669, "optical_permittivity_zz": 2.475, "gap_ev": {"r2scan": 4.457, "hse06": 5.557, "dielectric_dependent_pbe0": 7.867, "dielectric_dependent_pbe0_with_vibrations": 7.486}, "cations": {"Al": {"anions_around": 4.302, "median_bond_angstrom": 1.792}, "P": {"anions_around": 4.0, "median_bond_angstrom": 1.535}}, "largest_force_left_ev_angstrom": 0.026, "structure_from_learned_potential": {"lattice_angstrom": [[11.712, 0.0, 0.0], [0.0, 11.712, 0.0], [0.0, 0.0, 11.712]], "sites_fractional": [["O", 0.2503, 0.2586, 0.4351], ["O", 0.1602, 0.6524, 0.3614], ["O", 0.9428, 0.3565, 0.1963], ["O", 0.3319, 0.0394, 0.816], ["Al", 0.2959, 0.4821, 0.7967], ["O", 0.5663, 0.5979, 0.7099], ["Al", 0.8764, 0.1765, 0.8835], ["O", 0.1291, 0.1148, 0.9184], ["Al", 0.5897, 0.2387, 0.9122], ["O", 0.3361, 0.4667, 0.3763], ["O", 0.4466, 0.6157, 0.4999], ["O", 0.1059, 0.6391, 0.0879], ["Al", 0.1201, 0.7885, 0.4455], ["O", 0.9184, 0.9481, 0.2951], ["Al", 0.3745, 0.7995, 0.0565], ["O", 0.0406, 0.8747, 0.9421], ["Al", 0.4677, 0.3179, 0.6464], ["Al", 0.8921, 0.7701, 0.596], ["Al", 0.894, 0.5574, 0.7818], ["Al", 0.0895, 0.3571, 0.1652], ["Al", 0.0727, 0.161, 0.7768], ["O", 0.8231, 0.6615, 0.6783], ["Al", 0.0904, 0.3911, 0.6405], ["Al", 0.1383, 0.2103, 0.3584], ["O", 0.1759, 0.8218, 0.7415], ["Al", 0.3041, 0.7539, 0.7932], ["Al", 0.0345, 0.8152, 0.8106], ["O", 0.8185, 0.8419, 0.4844], ["Al", 0.9025, 0.2062, 0.6201], ["O", 0.3554, 0.9377, 0.0292], ["O", 0.291, 0.7148, 0.1521], ["Al", 0.4482, 0.2178, 0.1346], ["O", 0.5786, 0.3378, 0.7715], ["O", 0.322, 0.0137, 0.6066], ["O", 0.4884, 0.2977, 0.5041], ["O", 0.015, 0.7025, 0.5312], ["Al", 0.8346, 0.8313, 0.3332], ["Al", 0.5267, 0.8867, 0.6673], ["O", 0.3856, 0.4397, 0.6643], ["O", 0.4269, 0.8143, 0.7422], ["O", 0.598, 0.538, 0.9805], ["O", 0.6888, 0.8218, 0.3181], ["Al", 0.1584, 0.7114, 0.2188], ["Al", 0.032, 0.0119, 0.9857], ["O", 0.3985, 0.0272, 0.3674], ["O", 0.9355, 0.867, 0.7047], ["O", 0.4021, 0.3126, 0.2444], ["O", 0.3065, 0.6195, 0.7246], ["O", 0.7945, 0.3468, 0.3533], ["O", 0.865, 0.546, 0.4489], ["O", 0.3288, 0.1679, 0.0522], ["Al", 0.387, 0.0573, 0.9576], ["Al", 0.6266, 0.687, 0.9968], ["O", 0.7492, 0.4833, 0.8008], ["O", 0.5134, 0.0358, 0.6937], ["O", 0.8753, 0.6135, 0.0633], ["O", 0.5022, 0.8717, 0.5169], ["O", 0.1095, 0.0387, 0.693], ["O", 0.5039, 0.9066, 0.2326], ["P", 0.5169, 0.0177, 0.3029], ["O", 0.0054, 0.2919, 0.3883], ["Al", 0.3826, 0.3172, 0.406], ["Al", 0.1924, 0.5091, 0.3898], ["P", 0.5536, 0.6184, 0.424], ["O", 0.9133, 0.109, 0.7428], ["Al", 0.9744, 0.9943, 0.6329], ["O", 0.9802, 0.6791, 0.8441], ["O", 0.6154, 0.0138, 0.3866], ["Al", 0.5887, 0.5031, 0.8262], ["O", 0.7403, 0.2446, 0.8775], ["O", 0.3613, 0.5046, 0.0987], ["O", 0.1772, 0.3852, 0.7626], ["O", 0.9915, 0.2742, 0.8499], ["O", 0.7923, 0.2974, 0.6327], ["O", 0.7098, 0.7192, 0.1253], ["O", 0.1178, 0.8393, 0.2896], ["P", 0.8136, 0.6465, 0.1705], ["O", 0.1723, 0.4579, 0.2409], ["Al", 0.6539, 0.846, 0.4748], ["Al", 0.175, 0.1707, 0.0621], ["Al", 0.326, 0.4406, 0.2277], ["Al", 0.7349, 0.3411, 0.7565], ["O", 0.5254, 0.3152, 0.0351], ["O", 0.643, 0.6907, 0.485], ["O", 0.6648, 0.8368, 0.6494], ["Al", 0.9999, 0.6155, 0.9806], ["Al", 0.9805, 0.5555, 0.5322], ["O", 0.3142, 0.717, 0.9397], ["Al", 0.4293, 0.5833, 0.6429], ["O", 0.1559, 0.2304, 0.2102], ["O", 0.5156, 0.7498, 0.0767], ["Al", 0.582, 0.7778, 0.2188], ["O", 0.9007, 0.0851, 0.5283], ["O", 0.9758, 0.4896, 0.6703], ["O", 0.4317, 0.4712, 0.8719], ["Al", 0.0875, 0.3925, 0.8961], ["Al", 0.3728, 0.9314, 0.4784], ["O", 0.5205, 0.6666, 0.3062], ["Al", 0.6832, 0.7051, 0.7217], ["O", 0.1281, 0.3228, 0.0263], ["O", 0.9019, 0.0804, 0.9869], ["P", 0.3902, 0.0765, 0.707], ["O", 0.5226, 0.1182, 0.2175], ["O", 0.8713, 0.1679, 0.2841], ["P", 0.901, 0.2932, 0.3046], ["O", 0.1127, 0.4732, 0.5107], ["Al", 0.7561, 0.4892, 0.3742], ["O", 0.762, 0.5469, 0.2335], ["O", 0.8906, 0.7203, 0.2472], ["O", 0.3835, 0.2052, 0.699], ["Al", 0.252, 0.6091, 0.0297], ["O", 0.0469, 0.2496, 0.6338], ["O", 0.0794, 0.0733, 0.3603], ["Al", 0.1864, 0.9246, 0.6245], ["Al", 0.9272, 0.0702, 0.383], ["O", 0.9701, 0.486, 0.908], ["O", 0.6787, 0.7231, 0.8678], ["O", 0.2552, 0.8417, 0.502], ["Al", 0.0667, 0.9724, 0.2479], ["O", 0.0611, 0.9116, 0.5292], ["O", 0.1037, 0.0339, 0.1186], ["O", 0.203, 0.5136, 0.9218], ["O", 0.522, 0.1143, 0.9355], ["O", 0.6089, 0.4999, 0.4089], ["Al", 0.4746, 0.4572, 0.0132]]}, "structure_after_r2scan": {"lattice_angstrom": [[11.327, -0.118, 0.067], [-0.118, 12.213, 0.075], [0.067, 0.075, 11.457]], "sites_fractional": [["O", 0.2464, 0.2542, 0.4407], ["O", 0.1717, 0.6555, 0.3629], ["O", 0.9311, 0.3477, 0.1997], ["O", 0.3295, 0.0405, 0.8132], ["Al", 0.2837, 0.4928, 0.8055], ["O", 0.5652, 0.5955, 0.7064], ["Al", 0.8603, 0.1646, 0.8825], ["O", 0.1198, 0.1161, 0.9187], ["Al", 0.5802, 0.2485, 0.908], ["O", 0.3331, 0.4617, 0.3774], ["O", 0.438, 0.6161, 0.4939], ["O", 0.1179, 0.6467, 0.0997], ["Al", 0.129, 0.7839, 0.4508], ["O", 0.9154, 0.9482, 0.2883], ["Al", 0.3854, 0.8119, 0.0523], ["O", 0.0366, 0.8779, 0.9505], ["Al", 0.4612, 0.3242, 0.6487], ["Al", 0.9117, 0.7706, 0.5999], ["Al", 0.8952, 0.5588, 0.7874], ["Al", 0.0817, 0.3544, 0.1684], ["Al", 0.0669, 0.1549, 0.7736], ["O", 0.8336, 0.6585, 0.674], ["Al", 0.0855, 0.3882, 0.6417], ["Al", 0.1285, 0.2076, 0.3662], ["O", 0.1776, 0.8251, 0.7462], ["Al", 0.307, 0.7537, 0.7899], ["Al", 0.0334, 0.8122, 0.8221], ["O", 0.8308, 0.8296, 0.4848], ["Al", 0.8991, 0.1983, 0.613], ["O", 0.3536, 0.9426, 0.0282], ["O", 0.3074, 0.7289, 0.1568], ["Al", 0.4419, 0.2223, 0.1298], ["O", 0.5734, 0.3453, 0.7717], ["O", 0.3293, 0.0159, 0.6013], ["O", 0.4909, 0.3099, 0.5043], ["O", 0.0279, 0.6932, 0.5373], ["Al", 0.8436, 0.8271, 0.3302], ["Al", 0.5368, 0.891, 0.6675], ["O", 0.3751, 0.4406, 0.6662], ["O", 0.4312, 0.8185, 0.739], ["O", 0.6001, 0.5412, 0.9835], ["O", 0.6922, 0.8249, 0.323], ["Al", 0.1686, 0.7217, 0.2227], ["Al", 0.0229, 0.0101, 0.9892], ["O", 0.4048, 0.0236, 0.3561], ["O", 0.9315, 0.8644, 0.7164], ["O", 0.3964, 0.3133, 0.2417], ["O", 0.3037, 0.6221, 0.7246], ["O", 0.7756, 0.3431, 0.3551], ["O", 0.8643, 0.5359, 0.4484], ["O", 0.3193, 0.1689, 0.0511], ["Al", 0.3803, 0.062, 0.9589], ["Al", 0.6365, 0.684, 0.9971], ["O", 0.7488, 0.4811, 0.7976], ["O", 0.5237, 0.0337, 0.695], ["O", 0.8969, 0.6186, 0.0594], ["O", 0.5185, 0.8811, 0.5118], ["O", 0.1071, 0.0377, 0.6882], ["O", 0.5181, 0.9147, 0.2175], ["P", 0.5269, 0.0241, 0.2856], ["O", 0.9878, 0.2802, 0.399], ["Al", 0.3791, 0.3192, 0.4074], ["Al", 0.1901, 0.5148, 0.3892], ["P", 0.5503, 0.6203, 0.417], ["O", 0.9061, 0.1028, 0.741], ["Al", 0.9665, 0.9884, 0.6361], ["O", 0.9958, 0.6723, 0.8446], ["O", 0.6316, 0.0355, 0.3618], ["Al", 0.5893, 0.5056, 0.8262], ["O", 0.7339, 0.2468, 0.8754], ["O", 0.3632, 0.5137, 0.1063], ["O", 0.1673, 0.3921, 0.7741], ["O", 0.9761, 0.263, 0.8496], ["O", 0.7923, 0.2907, 0.6303], ["O", 0.7216, 0.7141, 0.127], ["O", 0.1223, 0.8419, 0.296], ["P", 0.8295, 0.6441, 0.1678], ["O", 0.1631, 0.455, 0.2428], ["Al", 0.6656, 0.8272, 0.4825], ["Al", 0.1633, 0.172, 0.0653], ["Al", 0.3204, 0.4364, 0.2279], ["Al", 0.738, 0.3439, 0.7538], ["O", 0.5184, 0.3222, 0.0317], ["O", 0.6437, 0.6823, 0.4878], ["O", 0.6725, 0.8287, 0.6497], ["Al", 0.0337, 0.5992, 0.976], ["Al", 0.9759, 0.5546, 0.5397], ["O", 0.325, 0.7243, 0.9396], ["Al", 0.4244, 0.5772, 0.6392], ["O", 0.1446, 0.2318, 0.2143], ["O", 0.5292, 0.761, 0.0682], ["Al", 0.5894, 0.7868, 0.2146], ["O", 0.8927, 0.0759, 0.5277], ["O", 0.9706, 0.4831, 0.676], ["O", 0.4249, 0.4776, 0.8762], ["Al", 0.0627, 0.3749, 0.8959], ["Al", 0.3838, 0.9355, 0.4739], ["O", 0.5216, 0.6771, 0.3014], ["Al", 0.6874, 0.6979, 0.715], ["O", 0.1221, 0.3218, 0.0257], ["O", 0.8869, 0.0709, 0.9869], ["P", 0.3975, 0.0761, 0.7045], ["O", 0.5185, 0.1192, 0.1957], ["O", 0.851, 0.1668, 0.2855], ["P", 0.8836, 0.2862, 0.3097], ["O", 0.1093, 0.4719, 0.5116], ["Al", 0.7539, 0.4845, 0.3679], ["O", 0.7766, 0.5431, 0.2272], ["O", 0.9012, 0.7168, 0.2521], ["O", 0.3934, 0.1998, 0.695], ["Al", 0.2657, 0.623, 0.0397], ["O", 0.048, 0.2474, 0.6365], ["O", 0.0713, 0.0733, 0.3647], ["Al", 0.1884, 0.9259, 0.6272], ["Al", 0.9096, 0.0659, 0.376], ["O", 0.9648, 0.4808, 0.9115], ["O", 0.6929, 0.7097, 0.8634], ["O", 0.2625, 0.8471, 0.5046], ["Al", 0.0713, 0.9718, 0.2555], ["O", 0.0556, 0.8979, 0.5362], ["O", 0.0986, 0.0377, 0.1226], ["O", 0.1925, 0.5397, 0.9316], ["O", 0.5153, 0.1263, 0.9326], ["O", 0.6016, 0.5069, 0.3951], ["Al", 0.4744, 0.4608, 0.0179]]}, "run_times": ["r²SCAN and HSE06 on the channel's crystal in our DFT code (4 atoms): 11 s on 16 vCPUs (Intel Xeon).", "melt and quench of the insulator on the channel with PET-MAD, 10 runs (307 atoms): 667 to 1,964 s each on 16 vCPUs (AMD EPYC, Intel Xeon).", "r²SCAN relaxation of the stack in our DFT code, 10 runs (397 atoms): 313 to 901 s each on 16 vCPUs (AMD EPYC, Intel Xeon).", "melt, quench and vibrations of the glass with PET-MAD, on its energy's gradient, 6 runs (125 atoms): 3,792 to 4,442 s each on 4 vCPUs (AMD EPYC).", "r²SCAN relaxation of the glass in our DFT code, 6 runs (125 atoms): 90 to 235 s each on 16 vCPUs (AMD EPYC, Intel Xeon).", "levels of the glass in our DFT code, once with HSE06 and twice with dielectric-dependent PBE0, 6 runs (125 atoms): 140 to 369 s each on 16 vCPUs (AMD EPYC, Intel Xeon)."]}